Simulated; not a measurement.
{"formula": "NdPO4", "space_group": "P2_1/c", "property": "the elastic constants, and the bulk, shear and Young's moduli", "method": {"name": "small strains, starting from the crystal as relaxed in MS2", "program": "VASP 6.6.1", "run_in": "MS2", "as_run": ["VASP strained the relaxed crystal, in MS2."], "in_general": "The cell is strained slightly along each independent direction, its atoms are relaxed, and the elastic constants are read from the stresses, in the ground state's own method and magnetic order. The moduli are Hill's means for a dense polycrystal at 0 K. They say how a perfect crystal gives at first, and nothing of when it yields or breaks. Our DFT code, VASP or ABINIT gives the forces and stresses, and our own scripts fit the constants to them. Outside our DFT code they also relax the atoms, and they correct VASP's stress for its cutoff.", "caveats": ["Our PAW files hold the 4f electrons of Nd in the core, as those of a trivalent ion, so its 4f moments and levels are left out unless a method treats that shell by name."]}, "notes": ["VASP strained the relaxed crystal, in MS2."], "values": {"bulk_modulus_in_GPa": 124, "shear_modulus_in_GPa": 60, "Young's_modulus_in_GPa": 155}, "structure": {"cell": {"a": 6.367, "b": 6.965, "c": 8.113, "beta": 125.9}, "sites": [["Nd", "4e", 0.1845, 0.158, 0.2842], ["P", "4e", 0.309, 0.6622, 0.1968], ["O", "4e", 0.1157, 0.6679, 0.6185], ["O", "4e", 0.1908, 0.5046, 0.2516], ["O", "4e", 0.3369, 0.6043, 0.0273], ["O", "4e", 0.4129, 0.2125, 0.1255]], "relaxed_in": "MS2", "starting_structure": "a measured one from the Crystallography Open Database"}, "notes_on_the_results": {"notes": ["Elastic constants in GPa (atoms relaxed under strains of about 1%, x along a and y in the plane of a and b): C₁₁ = 272, C₁₂ = 76.1, C₁₃ = 78.0, C₂₂ = 223, C₂₃ = 75.9, C₃₃ = 189, C₄₄ = 53.6, C₅₅ = 53.4, C₆₆ = 53.2, C₁₅ = −0.1, C₂₅ = −18.9, C₃₅ = −14.9, C₄₆ = −13.4.", "A polycrystal, by Hill's mean: bulk modulus 124 GPa, shear modulus 59.8 GPa, Young's modulus 155 GPa, Poisson's ratio 0.29."]}, "run_times": {"this_calculation": ["The learned potential PET-OMat, finite-difference Hessian to precondition DFT's relaxation, 9 runs (24 atoms): 17 to 21 s each on 4 vCPUs (AMD EPYC), summing to 2.8 min.", "VASP, MS2 relaxation in a fixed cell for the elastic constants, 9 runs (24 atoms, 72 k-points): from 6.0 min (3 steps) to 16 min (4 steps) on 16 vCPUs, summing to 95 min.", "Together these used 26 vCPU-hours."]}}